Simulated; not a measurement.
{"film": "Ir", "face": "Ir(100)", "precursor": "Ir(EtCp)(cod)", "co_reactants": ["N2H4"], "abbreviations": {"EtCpH": "1-ethylcyclopentadiene, C7H10", "EtCp": "ethylcyclopentadienyl, C7H9", "cod": "1,5-cyclooctadiene, C8H12"}, "about": "A calculated cycle of thermal atomic layer deposition (ALD), in growth on one face of the film itself, so it says nothing of nucleation on another material. Its values are calculated, and use a measurement only where they say so. The precursor and the process may never have been tried, and volatility wasn't calculated. * marks an adsorbed species, (g) a gas and (s) a solid. Formulas show which atoms are joined, and no multiple bonds.", "caveat": "In rev-vdW-DF2's tests of this slab with Cl, CO and an adatom, a finer k-mesh than the energies' moved an energy of adsorption by up to 0.009 eV (0.5%), a wider cell (where the site was the same) by 0.02 eV (0.9%), and more held layers by 0.06 eV (3.3%), where the percentages are of those energies' mean size. This face is as it was cut. A real clean Ir(100) takes on a denser, nearly hexagonal top layer, which many adsorbates undo, and which wasn't calculated.", "series": ["Thermal ALD on Ir(100) with N2H4, in which the metal's precursor changes", "Thermal ALD on Ir(100) from Ir(EtCp)(cod), in which the co-reactant changes", "Thermal ALD from Ir(EtCp)(cod) and N2H4, in which the film or its face changes"], "conditions": "Ir(EtCp)(cod) at 10 Pa for 2 s, then N2H4 at 100 Pa for 10 s, each followed by 5 s in vacuum.", "method": {"slab": "The slab was cut from the crystal at rev-vdW-DF2's lattice (a = 3.859 Å), and is 7.7 Å thick, with its lowest 60% of atoms held. In rev-vdW-DF2 its surface energy is 22% above that of the lowest face that was tried, (111).", "dft": "Plane-wave PAW DFT in our DFT code. Each adsorbed fragment and each step was calculated alone on a slab about 11 to 14 Å wide. Learned potentials proposed poses and paths, and rev-vdW-DF2 gave the structures and the adsorbates' harmonic vibrations. r²SCAN+rVV10, optB88-vdW and RPBE are single points on those. optB88-vdW is close kin to rev-vdW-DF2, so their agreement shows little. RPBE has no dispersion, and can leave a molecule unbound on those structures, which acts as a false barrier to its landing, so its kinetics means little for bulky precursors.", "network": "The steps were listed by rule: the loss of each ligand, the scissions of small fragments, chosen transfers of H and of ligands, and the ways to volatile products. A step outside that list may be faster. A metal complex or silane that any of our cycles doses is taken only in the pose in which it lands, even where a step makes it on the face. Some have a form that is lower by 0.2 to about 2 eV, so such a step can be far too slow. A larger ligand breaks down only by the one or two routes that a rough search with the learned potential PET-MAD found easiest, and takes H in one order. That choice matters: for one Ru precursor, adding other cycles' carbon fragments cut the growth 7 to 600 times, and the precursor's own deposition thousands of times.", "rates": "Harmonic transition-state theory, on the adsorbates' own modes less a saddle's lowest, with those under 50 cm⁻¹ raised to that, and ideal gases with their full entropy. There's no tunnelling, and equivalent paths count once. Diffusion and a molecule's landing in its adsorbed state are assumed to have no barrier. An atom joins or leaves a solid, with no barrier, as a bare adatom. On a flat face a lone one usually lies well above the solid, so the last ligand may leave more easily at a real step or island. A metal atom can also do so with one of the face's O, as at a kink, and in a further run with one halogen. Either can give etching, which may or may not be real. Where DFT's layers of a compound film's own elements, or of Al or Zn, gather into islands, atoms also pass straight between those and the solids, which can speed etching as well as growth, though a step's values are a lone adatom's. Other atoms first have to leave theirs.", "simulation": "Our own mean-field rate equations, with 15 sites a nm² and nothing fitted to measurements, ran from the clean face for up to 100 cycles. Residues can go on building up for thousands, so even a growth that isn't marked as still changing may later fall, or stop. By-products never return, one with a metal, Si or B but no C or H leaves no faster than its vapour pressure in that functional allows (where it isn't also a reactant, and the calculated solids and 100 Pa of O2 can make it up; RPBE's is often many powers of ten above the others', and can give false etching), and the face keeps its structure. In a cycle, residues stay on top and block the face, and a solid that their chemical potentials favour is only noted. The precursor was also run by itself, on the steps that all its cycles on this face share, and once more with its metal's carbides, nitrides, oxides and phosphides free to grow and one atomic layer of the film within reach. Any carbon of its own can also become graphite, with no barrier, in a third such run, and in no other. In those three its own O, and its N except on a nitride, are crowded as its other fragments are. No other solid has a surface of its own, so the model can miss the growth of an oxide that ends a real window. The cycles ended sooner only where they repeated exactly, or were very slow to integrate. Any others are marked as still changing if their deposit varied by over 5% plus 0.005 atoms a nm² in the last 30, unless they swing. A swing's mean can depend on the time steps. Bare foreign adatoms that are under 1e-20 a site name no solid, unless the face also holds islands of them, or bare carbon chains.", "crowding": "A fragment's binding weakens as in DFT's layers of it, or of one with the same two or more atoms other than H, and steeply beyond the densest, which a small cell can make too sharp for a large ligand. Any other, and NH3, is raised by the layer's spreading pressure times its van der Waals footprint, and if it's volatile by at most its binding. Any attraction in DFT's layers is left out, unless single atoms gather into islands. A gas with a calculated vapour pressure counts as volatile above 1e-4 Pa, a sharp switch that can itself start or stop the growth. Only this cycle's own layers lend their curves, so another cycle on this face may crowd the same fragment differently. A molecule that may lie on top of the layer takes almost no room, so one that evaporates slowly can pile up past a layer. A metal complex's saddle is raised as its reactants are, and any other by the mean of its two sides. There are no hydrogen bonds between unlike species, so NH3 and H2O are hindered too much. In 5678 of our rev-vdW-DF2 calculations of a fragment or a saddle in a layer of another, made after this rule was chosen, the mean rise was 0.52 eV, and 0.80 eV by this rule, whose mean error was 0.50 eV (77% of the rises' mean size). 40% of those layers were of O, CO, Cl or F, and 75% on pure metals. A full layer can jam, since a step's products need their whole size in it, which can give a false lack of growth. Growth can be very sensitive to those sizes: making one residue 7% smaller cut one cycle's a hundredfold, and giving fragments that differ only in H their own sizes, in place of one, moved some onsets by over 200 K, in several functionals alike. The model also assumes that H crowds only H, that bare metal atoms crowd only each other, that a co-reactant's own O, N, halogen, Si, B, Al or Zn species crowd only each other (but for O beside a halide or oxide precursor), and that all the rest crowd each other. In DFT's layers those groups do crowd each other. The assumption stands in for a real layer's defects and for reactions on top of it, so the groups' amounts can add up to more than a real face holds. One further run has a single group. Where a layer was calculated in two cells, and its lone fragment binds more strongly in the wider one than in the narrower, that gain is left out, as is any smaller repulsion."}, "checks_against_measurements": ["This model missed our pass mark against published processes (70% of each outcome right, and temperatures within 50 K, better than guessing their median and 75% in order). So did an earlier version, whose cases guided its changes. It ran at its own doses, on flat faces, and is fitted to no case, but wasn't built blind to any. Growth counted, self-limited or not, at any temperature that the paper tried, unless one foreign solid stayed favoured. The figures are rev-vdW-DF2's. Its new cases are too few for a pass. Of 6 processes that grew the metal, it grew it in 3, but all of those are just old cases with one more dose. In 6 that grew an oxide or a nitride, it grew no metal, but nothing else either. For 7 precursors, its temperatures of decomposition were a mean 219 K from the published ones (42% of the absolute temperature; +162 K with its sign), or 120 K (23%; +40 K) if their carbon can become graphite, against 85 K for guessing their median. Many of the published ones are only upper bounds, and one is disputed. On the old cases, which are no test of the changes, it grew the metal in 19 of the 24 that did (RPBE in 4, and rev-vdW-DF2 in 2 if every adsorbate crowds every other), and wrongly in 3 of the 11 that didn't. It was off by 78 K (16%; +58 K) in 18 lowest reported temperatures of growth, against 47 K for guessing, and by 267 K (50%; +255 K) in 8 of decomposition, or 126 K (24%; +37 K) with graphite, against 86 K. Temperatures outside 50 to 650 °C count as those ends, and without graphite 9 of the 15 precursors didn't decompose below 650 °C. Most of the processes that grew the metal burn the ligands of Ru, Rh or Ir, and none confirms the model's growth from a chloride, or of a silicide or an aluminide.", "The model also missed our pass mark on published processes for Co, Cu, Ni, Pt, W and four nitrides, with no silicide or aluminide among them. They were listed beforehand, but the model was then changed after runs on closely related cycles, and a few weren't calculated. In rev-vdW-DF2 it grew the metal in 13 of 15 that did (7 if every adsorbate crowds every other, and 4 in RPBE), though two of those were only a Cu precursor's own decomposition. The count stayed at 13 until more of nitrogen's steps were added, which made it 14, but that came after these results had been seen, so the gain is no test. It grew the metal in just 2 of 12 more that had been set aside as poorer tests. It grew a conducting nitride in 2 of 10 that did, and only from 450 °C. Of 28 that gave an oxide, another nitride or nothing, it wrongly grew the conductor in 11 (4 with that crowding), and nothing in 14. With O₂ or O₃ as the only co-reactant, all 12 processes of Co, Cu, Ni and W really gave oxides, but it gave the metal in 7. It was off by a mean 122 K (23% of the absolute temperature; +89 K with its sign) in 11 lowest reported temperatures of growth, most of all on the nitrides, against 79 K for guessing their median. In 11 temperatures of decomposition, many only bounds and none on Cu or Ni, it was off by 264 K (51%; +264 K), or 135 K (26%; +84 K) with graphite, against 66 K. Those figures count as 650 °C the 2 that didn't grow below that, and the 7 that didn't decompose (1 with graphite).", "Against the tabulated enthalpies of 26 whole reactions of 12 precursors (halides, carbonyls and RuO₄), for each molecule of precursor, the mean absolute error was 1.57 eV (47% of the mean size) in rev-vdW-DF2, 1.59 (47%) in r²SCAN+rVV10, 1.94 (57%) in optB88-vdW and 1.76 (52%) in RPBE. Every one was too far uphill in every method, so the methods' spread doesn't show this error. VASP repeated three of them in all but RPBE, and was a further 0.05 to 0.36 eV uphill (2% to 13% of the error). In rev-vdW-DF2, 93 differences between them of over 0.3 eV (5.1 on average) were 15% off, and 95% had the right sign. So rev-vdW-DF2 missed our pass mark (0.5 eV and 15%). For 3 that burn two precursors' ligands, the mean absolute error was 5.53 eV (8.9% of the mean size) in rev-vdW-DF2, 4.46 (7.1%) in r²SCAN+rVV10, 5.67 (9.1%) in optB88-vdW and 4.88 (7.8%) in RPBE. So rev-vdW-DF2 missed our pass mark (the same).", "Against 15 barriers of small molecules on Ru, Rh, Ir and NiAl, derived from measurements (three are those of functionals that match molecular beams, one of them RPBE), the mean absolute error was 0.41 eV (46% of the mean size) in rev-vdW-DF2, 0.50 (55%) in r²SCAN+rVV10, 0.35 (39%) in optB88-vdW and 0.16 (18%) in RPBE. On average rev-vdW-DF2 put the 7 from the gas 0.56 eV (77%) too low, the 5 splittings on the surface 0.29 eV (31%) too low and the 3 recombinations 0.28 eV (22%) too high. In rev-vdW-DF2, 29 differences between them of over 0.2 eV (0.87 on average) were 58% off, and 86% had the right sign. So rev-vdW-DF2 missed our pass mark (0.2 eV and 25%, with differences under 50% off and 85% right in sign). RPBE met it. Trends between faces are barely tested. No measured case had a halogen, a precursor or a large ligand, or was on Mo or a silicide.", "Against 9 binding energies of H, O and small molecules on Ru, Rh and Ir, derived from measurements, the mean absolute error was 0.33 eV (29% of the mean size) in rev-vdW-DF2, 0.49 (43%) in r²SCAN+rVV10, 0.33 (29%) in optB88-vdW and 0.29 (25%) in RPBE. In rev-vdW-DF2, all of them were too strong. RPBE's error is mostly that of NH₃ and two alkanes, which it binds too weakly or not at all. In rev-vdW-DF2, 7 differences between them of over 0.2 eV (0.61 on average) were 25% off, and 100% had the right sign. So rev-vdW-DF2 missed our pass mark (0.2 eV and 25%, with differences under 50% off and 85% right in sign). Trends between faces are barely tested. No measured case had a halogen, a precursor or a large ligand, or was on Mo or a compound."], "this_network": {"fragments": 90, "steps": {"with a saddle": 111, "with no saddle on their lowest proposed path": 2, "with an estimated top": 5, "dropped, since a fragment of theirs falls apart by itself": 1, "left out for want of a value": 1}, "layers": 13, "left_out": ["C2H5* → CH3* + CH2*"]}, "how_steps_are_given": "Each functional's list is the reaction energy and the barrier (electronic, in eV), and log10 of the rate constant per second at 200, 300 and 400 °C. All are for the bare face, and count from reactants that lie apart, so crowding changes them. A rate is the constant times each reactant's coverage, and a landing's is for one site at its dose's pressure. The bonds and the prefactor are rev-vdW-DF2's, and the prefactor goes with the electronic barrier at 300 °C. The lists of fastest steps rank only scissions, chosen transfers and desorption, and not additions or most other reverse steps, which may be faster.", "cycle": {"simulation": "rev-vdW-DF2's at 375 °C", "outcome": "self-limited growth", "its last cycle's balance for each Ir atom, to two figures, without traces but with side reactions, which an endless supply of gas can make huge": "Ir(EtCp)(cod)(g) + 2.4e+07 N2H4(g) → Ir(s) + 0.62 C2H4(g) + 11 HCN(g) + 2.1e+07 H2(g) + 1.5e+07 N2(g) + 3 CH4(g) + 1.9e+07 NH3(g)", "route": "One closed route along that cycle's net flows, for one unit of Ir. Others run beside it, so its net reaction needn't be the balance.", "net": {"reaction": "Ir(EtCp)(cod)(g) + 15/2 N2H4(g) → Ir(s) + 15 HCN(g) + 18 H2(g)", "electronic energy, and free energy at 200, 300 and 400 °C with each gas at 1 bar, in eV": {"rev-vdW-DF2": [18.54, -3.08, -6.55, -10.08], "r²SCAN+rVV10": [21.14, -0.48, -3.96, -7.49], "optB88-vdW": [16.96, -4.66, -8.14, -11.67], "RPBE": [15.23, -6.39, -9.86, -13.39]}, "agreement": "The functionals agree on the sign at 300 °C, where they differ by up to 5.90 eV, or 83% of its mean size.", "by_other_methods": {"about": "Enthalpy at 298 K, partly from measurement. The gases and the solid's free atoms are in each method, in Gaussians, with rev-vdW-DF2's vibrations. The atoms condense by their elements' measured enthalpies of sublimation (CRC Handbook, 2000), and a compound forms from its elements in rev-vdW-DF2. It has no spin–orbit coupling, whose lowering of a heavy atom would put deposition further downhill. No rate or simulation uses it. Against the tabulated enthalpies of 12 reductions of gaseous halides and oxides by H₂, the mean absolute error was 0.46 eV (20% of the mean size) in ωB97M-V, 0.55 (23%) in ωB97M(2) and 0.35 (15%) in CCSD(T). So ωB97M-V missed our pass mark (0.5 eV and 15%). On the 26 reactions by which the slabs' methods were checked, the mean absolute error was 0.72 eV (21% of the mean size) in ωB97M-V, 0.85 (25%) in ωB97M(2) and 0.32 (9.4%) in CCSD(T). On the 3 that burn ligands, the mean absolute error was 1.68 eV (2.7% of the mean size) in ωB97M-V, 1.68 (2.7%) in ωB97M(2) and 0.32 (2.1%) in CCSD(T) (on the 1 that gave a value). No scored case had Rh or Ir.", "enthalpy_at_25_°C_eV": {"CCSD(T)": 11.45, "ωB97M-V": 13.65, "ωB97M(2)": 12.94}}}, "doses": [{"dose": "Ir(EtCp)(cod)", "sum": "Ir(EtCp)(cod)(g) → Ir(s) + CCHCHCCCHCHC* + CHCCHCHC* + 1/2 CCHCHC* + 13/2 H2(g)", "steps": [{"step": "Ir(EtCp)(cod)(g) → Ir(EtCp)(cod)*", "rev-vdW-DF2": [-1.81, 0.0, 3.6, 3.6, 3.5], "r²SCAN+rVV10": [-2.23, 0.0, 3.6, 3.6, 3.5], "optB88-vdW": [-1.83, 0.0, 3.6, 3.6, 3.5], "RPBE": [0.14, 0.14, -3.3, -2.9, -2.7]}, {"step": "Ir(EtCp)(cod)* → Ir(cod)* + (EtCp)*", "note": "Its top is the highest of several saddles.", "rev-vdW-DF2": [-3.97, 0.15, 11.4, 11.6, 11.8], "r²SCAN+rVV10": [-4.26, 0.09, 12.0, 12.1, 12.2], "optB88-vdW": [-3.9, 0.2, 10.8, 11.1, 11.4], "RPBE": [-3.39, 0.26, 10.3, 10.7, 11.0], "bonds_at_the_saddle": "Ir–C 2.30 Å", "log10_prefactor": 12.9}, {"step": "Ir(cod)* → Ir(cyclo[CCH2CH2CHCHCH2CH2CH])* + H*", "rev-vdW-DF2": [-0.24, 0.55, 8.3, 9.1, 9.6], "r²SCAN+rVV10": [-0.46, 0.46, 9.3, 9.9, 10.3], "optB88-vdW": [-0.04, 0.7, 6.7, 7.7, 8.4], "RPBE": [0.33, 0.92, 4.4, 5.8, 6.8], "bonds_at_the_saddle": "C–H 1.43 Å", "log10_prefactor": 13.9}, {"step": "Ir(cyclo[CCH2CH2CHCHCH2CH2CH])* → Ir* + cyclo[CCH2CH2CHCHCH2CH2CH]*", "note": "In DFT further bonds parted beyond its top.", "rev-vdW-DF2": [0.47, 2.0, 3.9, 5.3], "r²SCAN+rVV10": [0.46, 1.11, 2.6, 4.5, 5.7], "optB88-vdW": [0.44, 1.26, 1.0, 3.1, 4.6], "RPBE": [0.76, 1.67, -3.3, -0.5, 1.6], "bonds_at_the_saddle": "Ir–C 2.31 Å", "log10_prefactor": 14.2}, {"step": "cyclo[CCH2CH2CHCHCH2CH2CH]* → cyclo[CCCH2CH2CHCHCH2CH2]* + H*", "rev-vdW-DF2": [-0.8, 0.12, 12.7, 12.8, 12.8], "r²SCAN+rVV10": [-0.87, 0.08, 13.0, 13.0, 13.1], "optB88-vdW": [-0.7, 0.16, 12.2, 12.4, 12.5], "RPBE": [-0.66, 0.16, 12.2, 12.3, 12.5], "bonds_at_the_saddle": "C–H 1.45 Å", "log10_prefactor": 13.8}, {"step": "cyclo[CCCH2CH2CHCHCH2CH2]* → cyclo[CCCH2CH2CCHCH2CH2]* + H*", "rev-vdW-DF2": [-0.44, 0.19, 11.9, 12.1, 12.3], "r²SCAN+rVV10": [-0.63, 0.16, 12.3, 12.4, 12.5], "optB88-vdW": [-0.42, 0.26, 11.2, 11.6, 11.8], "RPBE": [-0.45, 0.26, 11.2, 11.5, 11.8], "bonds_at_the_saddle": "C–H 1.53 Å", "log10_prefactor": 13.8}, {"step": "cyclo[CCCH2CH2CCHCH2CH2]* → cyclo[CCCH2CH2CCCH2CH2]* + H*", "rev-vdW-DF2": [-0.57, 0.11, 12.9, 12.9, 12.9], "r²SCAN+rVV10": [-0.53, 0.2, 11.9, 12.1, 12.2], "optB88-vdW": [-0.5, 0.18, 12.1, 12.2, 12.4], "RPBE": [-0.44, 0.22, 11.7, 11.9, 12.1], "bonds_at_the_saddle": "C–H 1.46 Å", "log10_prefactor": 13.9}, {"step": "cyclo[CCCH2CH2CCCH2CH2]* → cyclo[CCCH2CH2CCCH2CH]* + H*", "rev-vdW-DF2": [-0.18, 0.83, 6.0, 7.3, 8.2], "r²SCAN+rVV10": [-0.3, 0.66, 7.8, 8.8, 9.4], "optB88-vdW": [-0.1, 0.91, 5.2, 6.6, 7.6], "RPBE": [-0.09, 0.88, 5.4, 6.8, 7.8], "bonds_at_the_saddle": "C–H 1.55 Å", "log10_prefactor": 14.6}, {"step": "cyclo[CCCH2CH2CCCH2CH]* → cyclo[CCCH2CH2CCCHCH]* + H*", "rev-vdW-DF2": [-0.14, 1.13, 3.8, 5.6, 6.9], "r²SCAN+rVV10": [-0.26, 1.06, 4.6, 6.3, 7.5], "optB88-vdW": [-0.09, 3.3, 5.2, 6.6], "RPBE": [-0.09, 1.17, 3.4, 5.3, 6.6], "bonds_at_the_saddle": "C–H 1.55 Å", "log10_prefactor": 15.6}, {"step": "cyclo[CCCH2CH2CCCHCH]* → cyclo[CCCH2CHCCCHCH]* + H*", "rev-vdW-DF2": [-0.08, 0.92, 4.6, 6.1, 7.1], "r²SCAN+rVV10": [-0.2, 0.89, 4.9, 6.3, 7.3], "optB88-vdW": [0.0, 1.01, 3.6, 5.3, 6.4], "RPBE": [0.04, 1.05, 3.3, 5.0, 6.2], "bonds_at_the_saddle": "C–H 1.35 Å", "log10_prefactor": 14.2}, {"step": "(EtCp)* → cyclo[C(CH2CH2)CHCHCHCH]* + H*", "rev-vdW-DF2": [-0.48, 0.44, 8.6, 9.1, 9.6], "r²SCAN+rVV10": [-0.63, 0.37, 9.4, 9.8, 10.1], "optB88-vdW": [-0.4, 0.55, 7.5, 8.2, 8.8], "RPBE": [-0.1, 0.78, 5.0, 6.2, 7.0], "bonds_at_the_saddle": "C–H 1.44 Å", "log10_prefactor": 13.0}, {"step": "cyclo[C(CH2CH2)CHCHCHCH]* → cyclo[C(CH2CH)CHCHCHCH]* + H*", "rev-vdW-DF2": [-0.5, 0.14, 12.5, 12.6, 12.6], "r²SCAN+rVV10": [-0.61, 0.08, 13.0, 13.1, 13.0], "optB88-vdW": [-0.41, 0.22, 11.6, 11.8, 12.0], "RPBE": [-0.41, 0.21, 11.7, 11.9, 12.1], "bonds_at_the_saddle": "C–H 1.50 Å", "log10_prefactor": 13.8}, {"step": "cyclo[CCCH2CHCCCHCH]* → CCH2CHCCCHCHC*", "rev-vdW-DF2": [-0.76, 1.25, 1.0, 3.2, 4.8], "r²SCAN+rVV10": [-0.9, 1.35, -0.1, 2.3, 4.0], "optB88-vdW": [-0.79, 1.19, 1.7, 3.8, 5.3], "RPBE": [-0.77, 1.22, 1.3, 3.5, 5.1], "bonds_at_the_saddle": "C–C 2.02 Å", "log10_prefactor": 14.2}, {"step": "cyclo[C(CH2CH)CHCHCHCH]* → cyclo[C(CH2C)CHCHCHCH]* + H*", "rev-vdW-DF2": [-0.14, 0.67, 7.3, 8.3, 9.1], "r²SCAN+rVV10": [-0.25, 0.63, 7.6, 8.6, 9.3], "optB88-vdW": [-0.1, 0.72, 6.7, 7.8, 8.7], "RPBE": [-0.1, 0.71, 6.8, 7.9, 8.7], "bonds_at_the_saddle": "C–H 1.41 Å", "log10_prefactor": 14.1}, {"step": "cyclo[C(CH2C)CHCHCHCH]* → CHCHCHCHCCH2C*", "rev-vdW-DF2": [0.38, 1.09, 1.7, 3.7, 5.1], "r²SCAN+rVV10": [0.2, 1.07, 1.9, 3.9, 5.2], "optB88-vdW": [0.49, 1.14, 1.2, 3.2, 4.7], "RPBE": [0.51, 1.13, 1.3, 3.3, 4.7], "bonds_at_the_saddle": "C–C 1.97 Å", "log10_prefactor": 13.3}, {"step": "CCH2CHCCCHCHC* → CCHCHCCCHCHC* + H*", "rev-vdW-DF2": [-0.18, 0.79, 6.2, 7.4, 8.3], "r²SCAN+rVV10": [-0.28, 0.78, 6.3, 7.5, 8.4], "optB88-vdW": [-0.1, 0.87, 5.3, 6.7, 7.7], "RPBE": [-0.06, 0.89, 5.1, 6.5, 7.5], "bonds_at_the_saddle": "C–H 1.47 Å", "log10_prefactor": 14.4}, {"step": "CHCHCHCHCCH2C* → CHCCHCHCCH2C* + H*", "rev-vdW-DF2": [-0.67, 0.13, 11.7, 11.9, 12.1], "r²SCAN+rVV10": [-0.7, 0.17, 11.3, 11.6, 11.7], "optB88-vdW": [-0.69, 0.12, 11.7, 11.9, 12.1], "RPBE": [-0.7, 0.09, 12.1, 12.2, 12.3], "bonds_at_the_saddle": "C–H 1.35 Å", "log10_prefactor": 13.0}, {"step": "CHCCHCHCCH2C* → CHCCHCHC* + CH2C*", "rev-vdW-DF2": [0.19, 1.16, 2.2, 4.3, 5.7], "r²SCAN+rVV10": [0.15, 1.24, 1.4, 3.6, 5.2], "optB88-vdW": [0.26, 1.11, 2.8, 4.7, 6.1], "RPBE": [0.14, 1.1, 2.9, 4.8, 6.2], "bonds_at_the_saddle": "C–C 2.50 Å", "log10_prefactor": 14.5}, {"step": "CH2C* → CHC* + H*", "rev-vdW-DF2": [-0.34, 0.41, 9.7, 10.2, 10.6], "r²SCAN+rVV10": [-0.43, 0.37, 10.1, 10.6, 10.9], "optB88-vdW": [-0.3, 0.44, 9.3, 9.9, 10.4], "RPBE": [-0.23, 0.5, 8.7, 9.5, 10.0], "bonds_at_the_saddle": "C–H 1.44 Å", "log10_prefactor": 13.8}, {"step": "2 CHC* → CCHCHC*", "times": "1/2", "rev-vdW-DF2": [0.29, 1.6, -4.2, -1.2, 0.9], "r²SCAN+rVV10": [0.35, 1.71, -5.4, -2.2, 0.0], "optB88-vdW": [0.3, 1.59, -4.2, -1.2, 0.9], "RPBE": [0.27, 1.64, -4.6, -1.6, 0.6], "bonds_at_the_saddle": "C–C 2.00 Å", "log10_prefactor": 12.8}, {"step": "2 H* → H2*, with no saddle by assumption", "times": "13/2", "note": "Many starts of H2* fell apart as they relaxed on the learned potential PET-MAD, so the simulation lets it split and rejoin with no saddle, beside any path that has one. DFT didn't test that.", "reaction_energy_eV": {"rev-vdW-DF2": 1.24, "r²SCAN+rVV10": 1.51, "optB88-vdW": 1.13, "RPBE": 1.04}}, {"step": "H2* → H2(g)", "times": "13/2", "rev-vdW-DF2": [0.05, 0.05, 11.7, 11.6, 11.6], "r²SCAN+rVV10": [0.07, 0.07, 11.5, 11.5, 11.4], "optB88-vdW": [0.06, 0.06, 11.5, 11.5, 11.5], "RPBE": [-0.03, 0.0, 12.6, 12.3, 12.2], "log10_prefactor": 12.1}, {"step": "Ir* → Ir(s)", "reaction_energy_eV": {"rev-vdW-DF2": -0.85, "r²SCAN+rVV10": -0.91, "optB88-vdW": -0.74, "RPBE": -0.7}}]}, {"dose": "N2H4", "sum": "CCHCHCCCHCHC* + CHCCHCHC* + 1/2 CCHCHC* + 15/2 N2H4(g) → 15 HCN(g) + 23/2 H2(g)", "steps": [{"step": "CCHCHCCCHCHC* → CHCHCCCHCHC* + C*", "rev-vdW-DF2": [-0.45, 1.45, -1.2, 1.4, 3.2], "r²SCAN+rVV10": [-0.53, 1.59, -2.7, 0.2, 2.2], "optB88-vdW": [-0.36, 1.48, -1.5, 1.2, 3.0], "RPBE": [-0.43, 1.39, -0.5, 2.0, 3.7], "bonds_at_the_saddle": "C–C 2.02 Å", "log10_prefactor": 14.2}, {"step": "CHCHCCCHCHC* → CCHCHCC* + C2H2*", "rev-vdW-DF2": [-0.05, 1.35, -0.7, 1.7, 3.4], "r²SCAN+rVV10": [-0.14, 1.39, -1.1, 1.4, 3.2], "optB88-vdW": [-0.06, 1.36, -0.9, 1.6, 3.3], "RPBE": [-0.1, 1.36, -0.9, 1.6, 3.3], "bonds_at_the_saddle": "C–C 2.02 Å", "log10_prefactor": 13.6}, {"step": "CHCCHCHC* → CHCHC* + CHC*", "rev-vdW-DF2": [0.35, 1.71, -3.9, -0.8, 1.4], "r²SCAN+rVV10": [0.28, 1.8, -4.8, -1.6, 0.7], "optB88-vdW": [0.35, 1.64, -3.1, -0.1, 1.9], "RPBE": [0.32, 1.62, -2.9, 0.0, 2.1], "bonds_at_the_saddle": "C–C 2.16 Å", "log10_prefactor": 14.2}, {"step": "CCHCHCC* → CCHCHC* + C*", "rev-vdW-DF2": [-0.43, 1.38, -0.4, 2.0, 3.8], "r²SCAN+rVV10": [-0.5, 1.5, -1.7, 1.0, 2.9], "optB88-vdW": [-0.3, 1.49, -1.6, 1.1, 3.0], "RPBE": [-0.45, 1.35, -0.1, 2.3, 4.0], "bonds_at_the_saddle": "C–C 1.87 Å", "log10_prefactor": 14.2}, {"step": "CCHCHC* → 2 CHC*", "times": "3/2", "rev-vdW-DF2": [-0.29, 1.3, 0.1, 2.4, 4.0], "r²SCAN+rVV10": [-0.35, 1.35, -0.5, 1.9, 3.6], "optB88-vdW": [-0.3, 1.29, 0.2, 2.5, 4.1], "RPBE": [-0.27, 1.37, -0.6, 1.8, 3.5], "bonds_at_the_saddle": "C–C 2.00 Å", "log10_prefactor": 13.9}, {"step": "N2H4(g) → N2H4*", "times": "15/2", "rev-vdW-DF2": [-1.96, 0.0, 5.2, 5.1, 5.1], "r²SCAN+rVV10": [-2.23, 0.0, 5.2, 5.1, 5.1], "optB88-vdW": [-1.9, 0.0, 5.2, 5.1, 5.1], "RPBE": [-1.03, 0.0, 5.2, 5.1, 5.1]}, {"step": "CHCHC* → CHC* + CH*", "rev-vdW-DF2": [-0.79, 1.01, 3.0, 4.8, 6.1], "r²SCAN+rVV10": [-0.9, 0.97, 3.4, 5.1, 6.3], "optB88-vdW": [-0.67, 1.04, 2.7, 4.5, 5.8], "RPBE": [-0.76, 1.05, 2.6, 4.5, 5.8], "bonds_at_the_saddle": "C–C 1.99 Å", "log10_prefactor": 13.7}, {"step": "N2H4* → NH2NH* + H*", "times": "15/2", "rev-vdW-DF2": [-0.38, 0.66, 8.0, 8.9, 9.5], "r²SCAN+rVV10": [-0.48, 0.71, 7.4, 8.4, 9.2], "optB88-vdW": [-0.36, 0.69, 7.7, 8.7, 9.3], "RPBE": [-0.25, 0.7, 7.6, 8.6, 9.3], "bonds_at_the_saddle": "N–H 1.49 Å", "log10_prefactor": 14.7}, {"step": "NH2NH* → NHNH* + H*", "times": "15/2", "rev-vdW-DF2": [-0.85, 0.7, 7.4, 8.4, 9.1], "r²SCAN+rVV10": [-0.95, 0.71, 7.3, 8.4, 9.1], "optB88-vdW": [-0.79, 0.76, 6.8, 7.9, 8.7], "RPBE": [-0.74, 0.8, 6.3, 7.5, 8.4], "bonds_at_the_saddle": "N–H 1.39 Å", "log10_prefactor": 14.6}, {"step": "NHNH* → 2 NH*", "times": "15/2", "rev-vdW-DF2": [0.55, 8.4, 9.3, 9.9], "r²SCAN+rVV10": [-0.63, 0.62, 7.6, 8.6, 9.4], "optB88-vdW": [-0.51, 0.51, 8.8, 9.6, 10.2], "RPBE": [-0.46, 0.55, 8.4, 9.3, 9.9], "bonds_at_the_saddle": "N–N 2.04 Å", "log10_prefactor": 14.1}, {"step": "NH* → H* + N*", "times": "15", "rev-vdW-DF2": [0.27, 1.15, 2.8, 4.6, 5.9], "r²SCAN+rVV10": [0.26, 1.22, 2.0, 4.0, 5.4], "optB88-vdW": [0.3, 1.16, 2.7, 4.5, 5.8], "RPBE": [0.26, 1.09, 3.4, 5.1, 6.3], "bonds_at_the_saddle": "N–H 1.43 Å", "log10_prefactor": 14.7}, {"step": "C2H2* → 2 CH*", "times": "6", "rev-vdW-DF2": [-0.46, 1.28, 0.3, 2.6, 4.2], "r²SCAN+rVV10": [-0.61, 1.28, 0.4, 2.7, 4.3], "optB88-vdW": [-0.34, 1.27, 0.4, 2.7, 4.3], "RPBE": [-0.44, 1.28, 0.3, 2.6, 4.2], "bonds_at_the_saddle": "C–C 2.02 Å", "log10_prefactor": 13.9}, {"step": "CH* → C* + H*", "times": "13", "rev-vdW-DF2": [0.09, 1.03, 3.5, 5.2, 6.5], "r²SCAN+rVV10": [0.01, 1.06, 3.3, 5.0, 6.3], "optB88-vdW": [0.13, 1.09, 2.9, 4.8, 6.1], "RPBE": [0.14, 1.08, 3.0, 4.8, 6.1], "bonds_at_the_saddle": "C–H 1.46 Å", "log10_prefactor": 14.3}, {"step": "CHC* + H* → C2H2*", "times": "5", "rev-vdW-DF2": [-0.21, 0.73, 5.1, 6.5, 7.4], "r²SCAN+rVV10": [-0.11, 0.81, 4.2, 5.8, 6.8], "optB88-vdW": [-0.27, 0.73, 5.1, 6.5, 7.4], "RPBE": [-0.26, 0.72, 5.2, 6.6, 7.5], "bonds_at_the_saddle": "C–H 1.47 Å", "log10_prefactor": 12.9}, {"step": "C* + N* → CN*", "times": "15", "rev-vdW-DF2": [0.03, 1.57, -4.4, -1.4, 0.6], "r²SCAN+rVV10": [0.06, 1.68, -5.6, -2.4, -0.2], "optB88-vdW": [-0.06, 1.44, -2.9, -0.2, 1.7], "RPBE": [0.01, 1.53, -3.9, -1.0, 1.0], "bonds_at_the_saddle": "C–N 2.01 Å", "log10_prefactor": 12.4}, {"step": "CN* + H* → HCN*", "times": "15", "rev-vdW-DF2": [0.0, 0.71, 5.2, 6.6, 7.5], "r²SCAN+rVV10": [0.14, 0.79, 4.3, 5.8, 6.9], "optB88-vdW": [-0.03, 0.71, 5.2, 6.5, 7.5], "RPBE": [-0.03, 0.72, 5.2, 6.5, 7.5], "bonds_at_the_saddle": "C–H 1.44 Å", "log10_prefactor": 12.8}, {"step": "HCN* → HCN(g)", "times": "15", "rev-vdW-DF2": [2.28, 2.28, -6.6, -2.4, 0.5], "r²SCAN+rVV10": [2.52, 2.52, -9.1, -4.5, -1.3], "optB88-vdW": [2.14, 2.14, -5.0, -1.2, 1.6], "RPBE": [1.49, 1.49, 1.9, 4.6, 6.4], "log10_prefactor": 17.6}, {"step": "2 H* → H2*, with no saddle by assumption", "times": "23/2", "values": "as above"}, {"step": "H2* → H2(g)", "times": "23/2", "values": "as above"}]}]}, "competing_reactions": {"fastest_steps_of_each_reactant_and_ligand": {"Ir(EtCp)(cod)*": [{"step": "Ir(EtCp)(cod)* → Ir(cod)* + (EtCp)*", "values": "as above"}, {"step": "Ir(EtCp)(cod)* → Ir(cyclo[C(CH2CH2)CHCHCHCH])(cod)* + H*", "rev-vdW-DF2": [-3.37, 8.7, 9.4, 9.9], "r²SCAN+rVV10": [-3.81, 0.41, 9.9, 10.4, 10.7], "optB88-vdW": [-3.16, 0.68, 6.9, 7.9, 8.7], "RPBE": [-1.9, 0.83, 5.3, 6.6, 7.5], "bonds_at_the_saddle": "C–H 1.44 Å", "log10_prefactor": 13.9}, {"step": "Ir(EtCp)(cod)* → Ir(cyclo[CH2CH2CHCHCH2CHCHCH])(EtCp)* + H*", "rev-vdW-DF2": [-3.32, 8.4, 9.2, 9.8], "r²SCAN+rVV10": [-3.85, 0.46, 9.3, 9.9, 10.4], "optB88-vdW": [-3.06, 0.57, 8.2, 9.0, 9.6], "RPBE": [-1.67, 0.75, 6.3, 7.4, 8.2], "bonds_at_the_saddle": "C–H 1.41 Å", "log10_prefactor": 14.0}, {"step": "Ir(EtCp)(cod)* → Ir(EtCp)(cod)(g)", "rev-vdW-DF2": [1.81, 1.81, -0.9, 2.5, 4.7], "r²SCAN+rVV10": [2.23, 2.23, -5.4, -1.3, 1.6], "optB88-vdW": [1.83, 1.83, -1.1, 2.2, 4.5], "RPBE": [-0.14, 0.0, 13.0, 13.1, 13.1], "log10_prefactor": 18.3}], "N2H4*": [{"step": "N2H4* → 2 NH2*", "rev-vdW-DF2": [-2.11, 0.26, 11.2, 11.6, 11.8], "r²SCAN+rVV10": [-2.27, 0.35, 10.2, 10.8, 11.2], "optB88-vdW": [-2.13, 0.22, 11.6, 11.9, 12.2], "RPBE": [-2.05, 0.23, 11.5, 11.9, 12.1], "bonds_at_the_saddle": "N–N 1.86 Å", "log10_prefactor": 13.9}, {"step": "N2H4* → NH2NH* + H*", "values": "as above"}, {"step": "N2H4* → N2H4(g)", "rev-vdW-DF2": [1.96, 1.96, -2.6, 0.9, 3.3], "r²SCAN+rVV10": [2.23, 2.23, -5.4, -1.4, 1.3], "optB88-vdW": [1.9, 1.9, -2.0, 1.4, 3.7], "RPBE": [1.03, 1.03, 7.3, 9.0, 10.2], "log10_prefactor": 18.1}], "(EtCp)*": [{"step": "(EtCp)* → cyclo[C(CH2CH2)CHCHCHCH]* + H*", "values": "as above"}], "cod*": [{"step": "cod* → cyclo[CH2CH2CHCHCH2CHCHCH]* + H*", "rev-vdW-DF2": [-0.71, 0.35, 9.4, 10.0, 10.4], "r²SCAN+rVV10": [-0.87, 0.33, 9.7, 10.2, 10.6], "optB88-vdW": [-0.64, 0.4, 8.9, 9.6, 10.0], "RPBE": [-0.58, 0.43, 8.6, 9.3, 9.8], "bonds_at_the_saddle": "C–H 1.18 Å", "log10_prefactor": 13.1}, {"step": "cod* → cyclo[CCH2CH2CHCHCH2CH2CH]* + H*", "rev-vdW-DF2": [-0.25, 0.53, 9.2, 9.9, 10.5], "r²SCAN+rVV10": [-0.43, 0.51, 9.4, 10.1, 10.6], "optB88-vdW": [-0.1, 0.6, 8.5, 9.3, 9.9], "RPBE": [-0.06, 0.6, 8.5, 9.4, 10.0], "bonds_at_the_saddle": "C–H 1.51 Å", "log10_prefactor": 14.6}, {"step": "cod* → cod(g)", "rev-vdW-DF2": [2.84, 2.84, -11.4, -6.1, -2.4], "r²SCAN+rVV10": [3.3, 3.3, -16.3, -10.1, -5.8], "optB88-vdW": [2.72, 2.72, -10.1, -5.0, -1.5], "RPBE": [0.82, 0.82, 10.1, 11.7, 12.7], "log10_prefactor": 18.9}]}, "the_precursor_alone": {"about": "One dose and purge of the precursor on the clean face at 400 °C, in rev-vdW-DF2's simulation.", "gases_given_off_less_taken_up_per_nm2": {"H2(g)": 8.3, "Ir(EtCp)(cod)(g)": -1.2}, "left_on_each_nm2": {"C*": 1.5, "CCHCHCC*": 1.0, "CCHCHCCCHCHC*": 0.79, "CHCCHCHC*": 0.51, "CCHCHC*": 0.43}, "one_of_its_routes": "Ir(EtCp)(cod)(g) → Ir(s) + CCHCHCCCHCHC* + CHCCHCHC* + 1/2 CCHCHC* + 13/2 H2(g)", "steps": [{"step": "Ir(EtCp)(cod)(g) → Ir(EtCp)(cod)*", "values": "as above"}, {"step": "Ir(EtCp)(cod)* → Ir(cod)* + (EtCp)*", "values": "as above"}, {"step": "Ir(cod)* → Ir(cyclo[CCH2CH2CHCHCH2CH2CH])* + H*", "values": "as above"}, {"step": "Ir(cyclo[CCH2CH2CHCHCH2CH2CH])* → Ir* + cyclo[CCH2CH2CHCHCH2CH2CH]*", "values": "as above"}, {"step": "cyclo[CCH2CH2CHCHCH2CH2CH]* → cyclo[CCCH2CH2CHCHCH2CH2]* + H*", "values": "as above"}, {"step": "cyclo[CCCH2CH2CHCHCH2CH2]* → cyclo[CCCH2CH2CCHCH2CH2]* + H*", "values": "as above"}, {"step": "cyclo[CCCH2CH2CCHCH2CH2]* → cyclo[CCCH2CH2CCCH2CH2]* + H*", "values": "as above"}, {"step": "cyclo[CCCH2CH2CCCH2CH2]* → cyclo[CCCH2CH2CCCH2CH]* + H*", "values": "as above"}, {"step": "cyclo[CCCH2CH2CCCH2CH]* → cyclo[CCCH2CH2CCCHCH]* + H*", "values": "as above"}, {"step": "cyclo[CCCH2CH2CCCHCH]* → cyclo[CCCH2CHCCCHCH]* + H*", "values": "as above"}, {"step": "(EtCp)* → cyclo[C(CH2CH2)CHCHCHCH]* + H*", "values": "as above"}, {"step": "cyclo[C(CH2CH2)CHCHCHCH]* → cyclo[C(CH2CH)CHCHCHCH]* + H*", "values": "as above"}, {"step": "cyclo[CCCH2CHCCCHCH]* → CCH2CHCCCHCHC*", "values": "as above"}, {"step": "cyclo[C(CH2CH)CHCHCHCH]* → cyclo[C(CH2C)CHCHCHCH]* + H*", "values": "as above"}, {"step": "cyclo[C(CH2C)CHCHCHCH]* → CHCHCHCHCCH2C*", "values": "as above"}, {"step": "CCH2CHCCCHCHC* → CCHCHCCCHCHC* + H*", "values": "as above"}, {"step": "CHCHCHCHCCH2C* → CHCCHCHCCH2C* + H*", "values": "as above"}, {"step": "CHCCHCHCCH2C* → CHCCHCHC* + CH2C*", "values": "as above"}, {"step": "CH2C* → CHC* + H*", "values": "as above"}, {"step": "2 CHC* → CCHCHC*", "times": "1/2", "values": "as above"}, {"step": "2 H* → H2*, with no saddle by assumption", "times": "13/2", "values": "as above"}, {"step": "H2* → H2(g)", "times": "13/2", "values": "as above"}, {"step": "Ir* → Ir(s)", "values": "as above"}]}, "by_thermodynamics": {"about": "Each reactant's most favourable overall reaction by itself or with the film, whatever its rate, among the calculated solids and this network's gases, by rev-vdW-DF2's free energy at 300 °C.", "Ir(EtCp)(cod)": {"reaction": "Ir(EtCp)(cod)(g) → Ir(s) + 39/4 C(s) + 21/4 CH4(g)", "electronic energy, and free energy at 200, 300 and 400 °C with each gas at 1 bar, in eV": {"rev-vdW-DF2": [-5.79, -8.85, -9.42, -9.96], "r²SCAN+rVV10": [-5.97, -9.03, -9.59, -10.14], "optB88-vdW": [-5.98, -9.04, -9.61, -10.15], "RPBE": [-5.19, -8.25, -8.82, -9.37]}, "agreement": "The functionals agree on the sign at 300 °C, where they differ by up to 0.79 eV, or 8% of its mean size."}, "N2H4": {"reaction": "N2H4(g) → 2 H2(g) + N2(g)", "electronic energy, and free energy at 200, 300 and 400 °C with each gas at 1 bar, in eV": {"rev-vdW-DF2": [-0.21, -1.88, -2.13, -2.38], "r²SCAN+rVV10": [-0.06, -1.73, -1.98, -2.23], "optB88-vdW": [-0.34, -2.0, -2.25, -2.51], "RPBE": [-0.4, -2.07, -2.32, -2.57]}, "agreement": "The functionals agree on the sign at 300 °C, where they differ by up to 0.34 eV, or 16% of its mean size."}}, "decomposition_in_the_gas": {"method": "Single points in Gaussian bases in our DFT code, on PBE0-D3(BJ) structures, for the single steps that a search with the learned potential OrbMol-v2 found likeliest. Saddles have transition-state theory's rates, and bonds that break without one a ceiling, from rejoining at every collision. The rates are for 10 Pa of the vapour in 100 Pa of N2, and are forward ones alone, so less is lost where the products rejoin. Surfaces, chains and routes of several steps aren't counted, and can be far faster. Against 5 measured rates of silanes' and aluminium alkyls' eliminations at high pressure, the rates were off by a mean factor of 18.1 in ωB97M-V, 19.8 in PBE0-D3(BJ) and 86.0 in r²SCAN-D4. As free-energy barriers, in ωB97M-V, 8 differences between them of over 0.2 eV (0.68 on average) were 29% off, and 100% had the right sign. So ωB97M-V missed our pass mark (tenfold, with differences under 50% off and 85% right in sign). No transition metal's rate was checked, nor the slowing at low pressure. These rates aren't in the simulation.", "Ir(EtCp)(cod)": {"fastest_at_400_°C": "Ir(EtCp)(cod) → Ir(cyclo[C(CH2)CHCHCHCH])(cod) + CH3", "doubts": ["A cyclic diene can pass its hydrogens to the metal and on to another ligand, or lose them as H2, in several steps, which the total lacks."], "log10 of a ceiling on the calculated channels' forward rate per second at 200, 300 and 400 °C": {"ωB97M-V": [-18.6, -12.0, -7.3], "PBE0-D3(BJ)": [-16.9, -10.6, -6.1], "r²SCAN-D4": [-13.4, -7.7, -3.7], "ωB97M(2)": [-18.9, -12.2, -7.5]}}, "N2H4": {"fastest_at_400_°C": "N2H4 → 2 NH2", "doubts": ["The total lacks N2H4 → NHNH + H2, which has no rate but may be faster."], "log10 of a ceiling on the calculated channels' forward rate per second at 200, 300 and 400 °C": {"ωB97M-V": [-16.7, -11.6, -8.0], "PBE0-D3(BJ)": [-16.1, -11.1, -7.6], "r²SCAN-D4": [-13.5, -9.0, -5.9], "ωB97M(2)": [-16.8, -11.7, -8.1], "CCSD(T)": [-15.6, -10.7, -7.3]}}}}, "simulated_growth": {"about": "Simulated every 25 °C. Growth is the metal's atoms a nm² in the last cycle, and counts from 0.15. It's unlimited, as in chemical vapour deposition, if it's over 30 or if a dose of the precursor by itself still deposits over a quarter as much after 200 to 1,900 s of it, on the shared steps, which lack any traps or routes that this cycle's add. That deposit may then still be changing, by tenfold or more. What one reactant deposits otherwise is named at about that share, and etching is a net loss of the metal. Such rates assume an endless supply of gas. Self-limited growth needn't be saturated, since the cycle may clear the residues that stop a reactant by itself. A window is where growth is self-limited, the metal's share of the deposit is within 9 at.% of the film's, the precursor doesn't go on depositing with its residues, and no foreign solid is named. One is named only if it's favoured at the end of every dose (in unlimited growth, of the precursor's), among the elements and the incomplete set of compounds, nearly all binary, that were calculated. The face also has to hold over one atom a nm² of each of its foreign elements, even if only in whole ligands, so a solid may be favoured within a window too. Of several, the one that gains most for each of its atoms is named, though another may be more stable. Where the cycles swing, and no solid passes that test in all of them, one that passes it in over half of them is named. Wherever growth passed those tests as self-limited, up to five cycles were also run with the precursor's dose 100 times as long, and likewise with that of any co-reactant with Al or Zn. The precursor's part of a deposit is its metal, and that co-reactant's is all the rest. Unless that part was then under 4.5 atoms a nm², or under 7.5 times the usual growth, whole runs followed with the dose 10 and 100 times as long, and one that swings gives its mean. A rise from one length to the next is steep if each usual dose's length adds over 0.15 atoms a nm², and over a quarter of the usual growth. Growth doesn't count as self-limited where that part passes 45 atoms a nm² (80 for the precursor on a metal, with a co-reactant of Si or B, or with one of Al or Zn where the precursor alone deposits under 0.15) with or after a steep rise, even if it then levels off. Where the hundredfold dose gave under 45, but over 13.5 and over 22.5 times the usual growth, a dose 1,000 times as long was run too, which counts only if its own rise is steep. All those runs start from the clean face, which a longer dose can poison sooner, so a rise can be missed. The amounts are given up to 400 °C, and not for the further runs. All four functionals put every checked deposition from a halide, a carbonyl or RuO4 too far uphill, by about half of its enthalpy's mean size, so a lack of growth, or etching, may be false even where they agree.", "doubt": "The precursor's carbon has no sink in the model's main runs, so any that stays shuts the face, and limits the growth by assumption. A lack of deposition by the precursor alone, or a window's upper end, is therefore no sign that it's stable. In the other limit, if its carbon can also become graphite with no barrier, which may be too easy, the precursor alone first goes on depositing at 325 °C in rev-vdW-DF2. Only bare C atoms and chains become graphite, so any other fragments can jam the face, and delay that by over 100 K. At 300 to 325 °C in optB88-vdW the cycles don't settle, but swing, and their mean is given. Such swings need the model's uniform layer, and may not be real. Whether rev-vdW-DF2 has a window rests on which adsorbates are assumed to crowd each other.", "rev-vdW-DF2": {"outcomes": {"50 °C": "no growth of Ir", "75 to 300 °C": "no growth of Ir, with solid C favoured", "325 °C": "no growth of Ir", "350 to 650 °C": "self-limited growth"}, "°C": [100, 150, 200, 250, 300, 350, 400], "Ir in a cycle": [0, 0, 0, 0, 0.026, 0.69, 0.8], "Ir from the precursor alone, with no sink for its carbon": [0, 0, 0, 0, 0, 0, 0], "Ir from the precursor alone, if its residues can form solids, and its carbon graphite, with no barrier": [0, 0, 0, 0, 0.019, 6.0, 58], "C left in broken ligands by its first dose": [20, 23, 23, 22, 22, 20, 17], "at_325_°C_where_the_cycles_give_no_growth": {"left_on_each_nm2": {"C*": 6.1, "CHCCHCHC*": 0.066}, "most_limiting_step": "CH3* + H* → CH4*, in the dose and purge of N2H4. Its barrier on the bare face is 0.77 eV. Made ten times faster both ways, it raises the growth a few cycles later from 0.13 to 0.35, the most of 49 tried that pile up no residue. Over the last 20 of 200 more cycles the mean growth is 0.35 with that haste, and 0.13 without."}}, "r²SCAN+rVV10": {"outcomes": {"50 °C": "no growth of Ir", "75 to 300 °C": "no growth of Ir, with solid C favoured", "325 to 350 °C": "no growth of Ir", "375 to 650 °C": "self-limited growth"}, "°C": [100, 150, 200, 250, 300, 350, 400], "Ir in a cycle": [0, 0, 0, 0, 0, 0.11, 0.81], "Ir from the precursor alone, with no sink for its carbon": [0, 0, 0, 0, 0, 0, 0], "Ir from the precursor alone, if its residues can form solids, and its carbon graphite, with no barrier": [0, 0, 0, 0, 0, 0.46, 2.9], "C left in broken ligands by its first dose": [24, 25, 25, 25, 23, 22, 21], "at_350_°C_where_the_cycles_give_no_growth": {"left_on_each_nm2": {"C*": 6.3, "CHCCHCHC*": 0.055}, "most_limiting_step": "NHNH* → NHN* + H*, in the dose and purge of N2H4. Its barrier on the bare face is 1.20 eV. Made ten times faster both ways, it raises the growth a few cycles later from 0.11 to 0.39, the most of 53 tried that pile up no residue. Over the last 20 of 200 more cycles the mean growth is 0.39 with that haste, and 0.11 without."}}, "optB88-vdW": {"outcomes": {"50 °C": "no growth of Ir", "75 to 300 °C": "no growth of Ir, with solid C favoured", "325 °C": "self-limited growth, with solid C favoured", "350 to 650 °C": "self-limited growth"}, "°C": [100, 150, 200, 250, 300, 350, 400], "Ir in a cycle": [0, 0, 0, 0, 0.08, 1.0, 1.3], "Ir from the precursor alone, with no sink for its carbon": [0, 0, 0, 0, 0, 0, 0], "Ir from the precursor alone, if its residues can form solids, and its carbon graphite, with no barrier": [0, 0, 0, 0, 0.026, 3.2, 56], "where_the_layer_swings_from_cycle_to_cycle_so_that_the_last_ones'_mean_is_given": "300 to 325 °C", "C left in broken ligands by its first dose": [19, 22, 22, 22, 22, 21, 20], "at_300_°C_where_the_cycles_give_no_growth": {"left_on_each_nm2": {"C*": 6.1, "CHCCHCHC*": 0.17}}}, "RPBE": {"outcomes": {"50 to 650 °C": "no growth of Ir"}, "°C": [100, 150, 200, 250, 300, 350, 400], "Ir in a cycle": [0, 0, 0, 0, 0, 0, 0], "Ir from the precursor alone, with no sink for its carbon": [0, 0, 0, 0, 0, 0, 0], "Ir from the precursor alone, if its residues can form solids, and its carbon graphite, with no barrier": [0, 0, 0, 0, 0, 0, 0], "C left in broken ligands by its first dose": [0, 0, 0, 0, 0, 0, 0.0069], "at_400_°C_where_the_cycles_give_no_growth": {"left_on_each_nm2": {}, "most_limiting_step": "Ir(EtCp)(cod)* → Ir(cod)* + (EtCp)*, in the dose and purge of Ir(EtCp)(cod). Its barrier on the bare face is 0.26 eV. Made ten times faster both ways, it raises the growth a few cycles later from 0.00046 to 0.0043, the most of 59 tried that pile up no residue. Over the last 20 of 200 more cycles the mean growth is 0.0043 with that haste, and 0.00046 without."}}, "rev-vdW-DF2, if every adsorbate crowds every other": {"50 °C": "no growth of Ir", "75 to 375 °C": "no growth of Ir, with solid C favoured", "400 °C": "self-limited growth, with solid C favoured", "425 to 650 °C": "self-limited growth"}}, "one_simulated_cycle": {"about": "Cycle 9 of rev-vdW-DF2's simulation at 375 °C, on each nm². Only the largest amounts are given.", "doses": [{"dose": "Ir(EtCp)(cod)", "gases_given_off_less_taken_up": {"H2(g)": 5.2, "Ir(EtCp)(cod)(g)": -0.75}, "left_after_its_purge": {"C*": 3.2, "CCHCHCC*": 0.71, "CCHCHCCCHCHC*": 0.62, "CHCCHCHC*": 0.34, "CCHCHC*": 0.2}}, {"dose": "N2H4", "gases_given_off_less_taken_up": {"N2H4(g)": -18000000, "H2(g)": 16000000, "NH3(g)": 14000000, "N2(g)": 11000000, "HCN(g)": 8.1, "CH4(g)": 2.2, "C2H4(g)": 0.46}, "left_after_its_purge": {"C*": 3.0}}]}, "simulated_window_up_to_400_°C": {"rev-vdW-DF2": "350 to 400 °C", "r²SCAN+rVV10": "375 to 400 °C", "optB88-vdW": "350 to 400 °C", "RPBE": "none", "agreement": "The functionals disagree on whether there is one.", "rev-vdW-DF2, if every adsorbate crowds every other": "none", "rev-vdW-DF2, if the steps whose tops weren't found have no barrier": "350 to 400 °C", "what the precursor's own deposition leaves of each window if its carbon can also become graphite with no barrier": {"rev-vdW-DF2": "none", "r²SCAN+rVV10": "none", "optB88-vdW": "none"}, "caveat": "Within rev-vdW-DF2's window, a long dose of the precursor by itself favours solid C. It might go on decomposing on that solid, which the model can't show, so a real window may end far lower.", "solids_within_a_cycle": "At 375 °C rev-vdW-DF2 favours solid C after Ir(EtCp)(cod), by 0.82 eV an atom. The model keeps such atoms on top, for another dose to remove, so a real film may be less pure, or that solid.", "self-limited growth, without the window's other conditions": {"rev-vdW-DF2": "350 to 400 °C", "r²SCAN+rVV10": "375 to 400 °C", "optB88-vdW": "325 to 400 °C", "RPBE": "none"}}}